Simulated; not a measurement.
{"formula": "MgGeP2", "space_group": "I-42d", "property": "point defect", "of": {"defect": "Al on Ge's site"}, "method": {"name": "r²SCAN supercell at one k-point, searched from several starting structures in PBEsol, corrected for its size, and set against HSE06's band edges", "program": "VASP 6.6.1, with our DFT code for the band edges and the permittivity, and pydefect 0.10.1 for the correction", "known_error": "Twenty-four acceptors' levels were 0.26 eV from measured ones on average, and mostly too deep; formation energies were 0.5 eV off for Schottky and Frenkel pairs, nearly all in halides, and a like calculation of neutral oxygen vacancies was 0.8 eV off."}, "notes": ["Charges from +3 to −1 were calculated, in a supercell of 48 atoms whose images lie 10.5 Å apart. There, at one mean-value k-point, away from Γ, VASP relaxed 15 defect structures with PBEsol, and then, with r²SCAN, the best at each charge that the defect held. A relaxation stops, often at its first step in the second functional, once it is predicted to gain under 4 meV more in the first or 8 meV in the second, and that gain is counted. One that runs out of steps may have up to 50 meV left. The size correction (after Kumagai and Oba) uses a static permittivity of 10.4 to 11.0 by axis.", "Only the nearest neighbours are listed, so longer bonds may be left out.", "The remaining notes are on the crystal's structure and ground state.", "The gap in r²SCAN is typically 20 to 30% too narrow, by our tests."], "caution": "Some of these results are doubtful; see the notes after them.", "structure": {"cell": {"a": 5.765, "c": 10.616}, "sites": [["Mg", "4a", 0, 0, 0], ["Ge", "4b", 0, 0, 0.5], ["P", "8d", 0.2804, 0.25, 0.125]], "relaxed_in": "r²SCAN", "starting_structure": "a calculated one from the Materials Project"}, "values": {"host_band_gap_eV": 2.11, "stable_charges": [0, -1], "transition_levels": [{"charges": "0/-1", "above_valence_band_eV": 0.05, "below_conduction_band_eV": 2.06, "kind": "shallow acceptor"}], "formation_energy_with_fermi_level_at_valence_band_top_eV": {"+1": 1.73, "0": 1.45, "-1": 1.5}, "formation_energy_with_fermi_level_in_mid_gap_eV": 0.44, "growth_for_these_energies": {"favours_the_defect": "most", "chemical_potentials_from_elements_at_0_K_eV": {"Al": -1.3, "Ge": 0.0}, "in_equilibrium_with": ["elemental Ge", "solid Mg₃P₂ from the Materials Project", "solid MgP₄ from the Materials Project", "solid AlP from the Materials Project"]}}, "ground_state": {"method": "r²SCAN", "program": "our DFT code", "energy_above_hull_meV_per_atom": 4, "magnetic_order": "none"}, "notes_on_the_results": {"notes": ["Aligned by the mean electrostatic potential, HSE06's valence-band top lies 0.28 eV below r²SCAN's, and its conduction-band bottom 0.09 eV above r²SCAN's, whose gap is 1.74 eV with the supercell's settings. Unless it is said below, a deep level stays put while those edges move, so its depth changes by that edge's shift.", "The level (0/−1) is shallow: no deeper state of its hole was found by a search that began in PBEsol, and a hydrogen-like model with a calculated band mass of 0.4 free-electron masses binds it by roughly 0.048 eV. No positive state was found to be stable in the gap (though the crossing (+1/−1) lies only 0.12 eV inside the valence band).", "At a charge of −1, it has 4 P at 2.35 Å, where Ge had 4 P at 2.33 Å.", "At a charge of +1 it or the atoms near it can rearrange, but the best such structure that was found misses being stable by 0.28 eV where it comes nearest: it has 4 P at 2.26 to 2.50 Å, where Ge had 4 P at 2.33 Å, and lies 0.4 Å off the site, and one P atom has moved 1.1 Å off its site, and two P have formed a bond of 2.27 Å.", "These energies put the crystal 4 meV per atom above its competing phases of other formulas, which is within the functional's error, so it is taken as level with them, which narrows the chemical potentials' range or fixes them.", "With the Fermi level at the valence-band top, the formation energy is 2.31 eV at a charge of +2. By these runs that charge is never stable, and in a larger cell the defect may not keep it.", "With the Fermi level less than 0.61 eV below the conduction-band bottom its energy is below zero, so it would form until it had pushed the Fermi level back."]}, "run_times": {"this_property": ["Our DFT code, r²SCAN single point (8 atoms, 75 k-points): 6 s on 4 vCPUs (AMD EPYC).", "Our DFT code, HSE06 single point with band energies (8 atoms, 75 k-points, bands at 2 k-points): 31 s on 16 vCPUs (AMD EPYC).", "Our DFT code, r²SCAN single point with band energies (8 atoms, 5×5×5 k-mesh, bands at 4 k-points): 6 s on 4 vCPUs (AMD EPYC).", "Our DFT code, r²SCAN DFPT Γ-point phonons, permittivity and Born charges with their ground state (8 atoms, 5×5×5 k-mesh, further k-points of its own for the field's response): 55 s on 4 vCPUs (AMD EPYC 9R45).", "pydefect, finite-size charge corrections, 16 runs: 2 to 3 s each on 4 vCPUs, summing to 34 s.", "Its runs, timed or not, include those on the perfect crystal, and any on an element, but not those behind its hull of competing phases."]}}